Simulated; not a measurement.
{"formula": "Ca2YBiO6", "space_group": "R3", "property": "large polarons", "method": {"name": "r²SCAN, by Fröhlich's model and Feynman's solution of it, from the band masses, the Born charges and the vibrations at Γ", "program": "dft", "known_error": "In our tests on six simple semiconductors and halides, the electrons' coupling lay within 20% of the value that follows from measurements in five (listed by Devreese, arXiv:cond-mat/0004497) and was half of it in CuCl (whose measured phonon we took from memory), and holes, edges of d or f bands and compounds of Pb, Bi or Po weren't tested."}, "notes": ["Spin–orbit coupling is left out. Where an edge is made of the levels of Bi, other than s levels, it can change that carrier's mass severalfold, and the other values change with the mass.", "Masses are in electron masses, at the polar phonons' energy from each band edge, and α is the Fröhlich coupling. The model leaves out short-range forces, which can trap a carrier whatever its α.", "Here k is in the reciprocal vectors of the cell that is given.", "The remaining notes are on the crystal's structure and ground state.", "The gap in r²SCAN is typically 20 to 30% too narrow, by our tests."], "structure": {"cell": {"a": 5.77, "c": 14.835}, "sites": [["Ca", "3a", 0, 0, 0], ["Ca", "3a", 0, 0, 0.4981], ["Y", "3a", 0, 0, 0.2212], ["Bi", "3a", 0, 0, 0.7152], ["O", "9b", 0.0594, 0.3415, 0.7849], ["O", "9b", 0.0678, 0.7001, 0.2893]], "relaxed_in": "r²SCAN", "starting_structure": "a calculated one from the Alexandria database"}, "values": {"electron_frohlich_coupling": 2.06, "electron_polaron_binding_meV": 140, "electron_polaron_mass_m_e": 1.1, "hole_frohlich_coupling": 6.28, "hole_polaron_binding_meV": null, "hole_polaron_mass_m_e": null, "mean_longitudinal_polar_phonon_meV": 66}, "ground_state": {"method": "r²SCAN", "program": "dft", "energy_above_hull_meV_per_atom": 0, "magnetic_order": "none"}, "notes_on_the_results": {"notes": ["ε∞ is 4.14 and ε₀ is 13.6, and 1/ε∞ − 1/ε₀, as a mean over directions, is 0.168. The longitudinal polar modes that screen most lie between 47 and 80 meV.", "Electrons, at Γ: the conductivity mass is 0.77, and α uses ⟨√m⟩² = 0.72. Summed over the polar modes, α is 2.06, and with a mean phonon of 66 meV the length √(ħ/2mω) is 8.9 Å. The polaron is bound by 140 meV, and its mass is 1.1. Another valley at a point near k = (0, 0.5, 1), 0.12 eV further from the gap, is left out.", "Holes, at the zone-boundary point k = (0.5, 0, 0.5): the conductivity mass is 8.1, and α uses ⟨√m⟩² = 6.7. Summed over the polar modes, α is 6.28, and with a mean phonon of 66 meV the length √(ħ/2mω) is 2.9 Å. The polaron is bound by 469 meV, and its mass is 75. By direction and band, the masses run from about 2.8 to 15 or more, so one mass stands for them only roughly. The polaron's binding and mass count as no value, since so strongly coupled a carrier may well trap itself and hop, which a large polaron's model doesn't describe. Many carriers would lie further from the edge than the band was followed, so the conductivity mass and the polaron's mass are rough.", "Each band within 0.12 eV of an edge is calculated out to 0.4 Å⁻¹ from it, and interpolated smoothly between the calculated directions. The conductivity mass is from the carriers' mean squared speed in those bands, by Boltzmann's weights. Their kT is set to two fifths of the phonons' energy, so that a parabolic band's current would be carried at that energy.", "For the coupling and the range of masses, a band is taken as a parabola in each direction, which understates α and the polaron's mass where it flattens further out. Where it doesn't reach the phonons' energy, the parabola is fitted where it comes nearest to that, and is rough. In the coupling, a split-off band counts by its Boltzmann factor at 300 K, or is left out if it's over 0.04 eV away and flat in some direction. A polaron's mass is the conductivity mass times the factor that Feynman's whole solution gives for the ellipsoid that best fits its band."]}, "run_times": {"this_property": ["r²SCAN DFPT Γ-point phonons, permittivity and Born charges with their ground state (10 atoms, 5×5×5 k-mesh, further k-points of its own for the field's response): 24 s on 16 vCPUs (AMD EPYC).", "r²SCAN single point with band energies, 4 runs (10 atoms, 4×4×4 k-mesh): from 6 s (bands at 1 k-point) to 20 s (bands at 77 k-points) on 4 vCPUs (AMD EPYC), summing to 44 s.", "r²SCAN single point with band energies (10 atoms, 4×4×4 k-mesh, bands at 189 k-points): 11 s on 16 vCPUs (AMD EPYC).", "Together these used 12 vCPU-minutes."]}}